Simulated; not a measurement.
{"formula": "Rh3SnBi2", "space_group": "Cmcm", "property": "optical response and colour of a metal", "method": {"name": "r²SCAN", "program": "dft", "known_error": "In our tests on 21 metals, its reflectance near 633 nm missed the measured one by 4 percentage points in the median, but by 19 to 28 in copper, TiN and AuAl₂, and in an earlier test by 38 in VN."}, "notes": ["The spectrum is that of independent particles, without local fields or spin–orbit coupling. The free electrons' damping isn't calculated, but taken as 0.1 eV. The transitions between bands are smeared by 0.1 eV, and their lifetimes, which would smooth peaks and dips, are left out.", "A reflectance is a flat surface's at normal incidence, and the colour is that of its mirror reflection in daylight. They and ε are means over polarisations. The film is free-standing and has that mean ε, and the sunlight is AM1.5G. The sphere is far smaller than the wavelength, and a value for a range is a mean over photon energy.", "The lowest plasmon is taken as the first energy at which ε₁ rises through zero with an ε₂ under 2, or under 5 if that zero is sharp. The strongest peak of energy loss can lie far higher. Over 8 eV ε₁ often grazes zero, so the plasmon can be many eV wide, and another zero could have counted. Its energy hasn't been tested against measurement."], "structure": {"cell": {"a": 12.159, "b": 7.063, "c": 5.683}, "sites": [["Rh", "4a", 0, 0, 0], ["Rh", "8e", 0.34, 0, 0], ["Sn", "4c", 0, 0.3303, 0.25], ["Bi", "8g", 0.1673, 0.833, 0.25]], "relaxed_in": "r²SCAN", "starting_structure": "a calculated one from the Alexandria database"}, "values": {"unscreened_plasma_energy_of_free_electrons_eV": 5.34, "least_unscreened_plasma_energy_over_polarisations_eV": 4.62, "polarisation_of_plasmon_and_onset": "along b", "lowest_plasmon_eV": 15.78, "interband_onset_eV": null, "reflectance_percent": {"450 nm": 44, "550 nm": 51, "633 nm": 58, "650 nm": 59}, "permittivity_at_633_nm": {"ε1": -6.2, "ε2": 13}, "interband_ε2": {"0.5 eV": 50, "0.75 eV": 33, "1 eV": 32, "1.25 eV": 27, "1.5 eV": 18, "2 eV": 12, "3 eV": 11, "5 eV": 9.0}, "plasmonic_quality_−ε1/ε2_at_633_nm": 0.48, "colour_CIELAB": {"L*": 77, "a*": 3, "b*": 7, "C*": 8}, "sunlight_absorbed_by_an_opaque_piece_percent": 38, "daylight_through_a_10_nm_film_percent": 36, "width_of_hyperbolic_range_eV": 0.0, "absorption_of_a_small_sphere_in_water_um2_per_um3": {"400 to 700 nm": 19, "700 to 1350 nm": 5.5}, "mean_interband_ε2_from_800_to_2500_nm": 30}, "ground_state": {"method": "r²SCAN", "program": "dft", "energy_above_hull_meV_per_atom": 8, "magnetic_order": "none"}, "notes_on_the_results": {"notes": ["The free electrons' plasma energy is 5.34 eV (5.5 along a, 5.8 along b and 4.6 along c). The plasmon is given for light polarised along b, where the crystal conducts best. That polarisation's ε₁ first rises through zero at 2.97 eV, but with an ε₂ of 9.5 that is too damped to count as a plasmon. The lowest zero that is sharp, or has little loss, is the plasmon at 15.78 eV.", "Up to 8 eV, the mean ε₂ of the transitions between bands has a local peak of 14 at 3.8 eV. For light polarised along b, the ε₂ of the transitions between bands is already over 1 at 0.3 eV, the lowest energy that is looked at, so no onset is given. A clear window, in which it stays under 1 just above the plasmon, is looked for only where the plasmon lies under 5 eV.", "At 633 nm, by axis, ε is −10 + 14i along a, −11 + 14i along b and 2.4 + 11i along c. Depending on the polarisation, it reflects 66% along a, 67% along b and 40% along c, a contrast of 27 points.", "The absorption of a small sphere of it in water has no strong, clear peak between 0.5 and 5 eV, but rises to 59 μm² per μm³ by 5 eV. The sphere's plasmon needs ε₁ near −3.5 and a small ε₂.", "From 1.72 eV to 3.04 eV, ε₁ is negative for one polarisation and positive for another, and that is the widest of several such stretches. But to count as hyperbolic it has to be larger in size than ε₂ in both, and no such range is 0.05 eV wide. Within that stretch it comes nearest at 2.28 eV, where ε is −5.5 + 11i along a, −5.7 + 12i along b and 5.2 + 10i along c."]}, "run_times": {"this_property": ["r²SCAN single point with independent-particle optics (12 atoms, 252 k-points, 63-point k-mesh for the optics, 198 bands, k·p interpolation between the k-points): 3.1 min on 4 vCPUs (Intel Xeon)."]}}